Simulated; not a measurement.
{"formula": "CaCN2", "space_group": "R-3m", "property": "point defect", "of": {"defect": "Mg on Ca's site"}, "method": {"name": "HSE06 supercell at one k-point, with the atoms held where r²SCAN left them after a search in PBEsol, and corrected for its size", "program": "VASP 6.6.1, with our DFT code for the band gap and the permittivities, and pydefect 0.10.1 for the correction", "known_error": "This sort of defect wasn't checked systematically, but donors' levels deeper than 0.1 eV were 0.3 eV from measured ones on average, and anion vacancies' 0.5 eV."}, "notes": ["Charges from +2 to −2 were calculated, in a supercell of 64 atoms whose images lie 9.8 Å apart. There, at one mean-value k-point, away from Γ, VASP relaxed 13 defect structures with PBEsol, and then, with r²SCAN, the best at each charge that the defect held. A relaxation stops, often at its first step in the second functional, once it is predicted to gain under 4 meV more in the first or 8 meV in the second, and that gain is counted. One that runs out of steps may have up to 50 meV left. The size correction (after Kumagai and Oba) uses a static permittivity of 6.1 to 10.3 by axis.", "The remaining notes are on the crystal's structure and ground state.", "The gap in r²SCAN is typically 20 to 30% too narrow, by our tests."], "caution": "Some of these results are doubtful; see the notes after them.", "values": {"stable_charges": null, "transition_levels": null}, "structure": {"cell": {"a": 3.683, "c": 14.795}, "sites": [["Ca", "3a", 0, 0, 0], ["C", "3b", 0, 0, 0.5], ["N", "6c", 0, 0, 0.417]], "relaxed_in": "r²SCAN", "starting_structure": "a measured one from the Crystallography Open Database"}, "ground_state": {"method": "r²SCAN", "program": "our DFT code", "energy_above_hull_meV_per_atom": 0, "magnetic_order": "none"}, "notes_on_the_results": {"notes": ["VASP then ran HSE06 on two of the defect's structures and on the perfect cell, with the atoms held. Those are the states that were stable in r²SCAN or might become so, and the hybrid hasn't tested any other charge. The valence-band top is the perfect cell's highest level, moved by r²SCAN's step from its k-point to the true top, and the gap of 4.8 eV is HSE06's by our DFT code.", "Its levels in HSE06 aren't settled, since the study in r²SCAN, with self-interaction taken out, traps a hole on it, and the hybrid binds it less than that study does, and by under 0.6 eV if at all, on a structure from that study.", "Counting from the valence-band top, the study from r²SCAN's energies, in the same gap, has (+1/0) at 0.31 eV. That study's energy at a charge of +1 isn't plain r²SCAN's, whose self-interaction tends to spread a carrier. The trapped hole's energy is taken from its orbital, as calculated in the same structure without that carrier. Not all of that study's levels are settled.", "These further numbers aren't settled. By HSE06's own states, at +1 and 0, (+1/0) lies 0.30 eV inside the valence band, and the charge is 0 throughout the gap.", "An electron that might trap itself beside it wasn't sought. Places off the site weren't searched at a charge of 0, and so small an ion may lie lower at one."]}, "run_times": {"this_property": ["Our DFT code, r²SCAN single point (4 atoms, 196 k-points): 3 s on 4 vCPUs (AMD EPYC).", "Our DFT code, HSE06 single point with band energies (4 atoms, 108 k-points, bands at 3 k-points): 8 s on 16 vCPUs (AMD EPYC).", "Our DFT code, r²SCAN single point with band energies (4 atoms, 320 k-points, bands at 4 k-points): 5 s on 4 vCPUs (AMD EPYC).", "Our DFT code, r²SCAN DFPT Γ-point phonons, permittivity and Born charges with their ground state (4 atoms, 196 k-points, further k-points of its own for the field's response): 13 s on 4 vCPUs (AMD EPYC).", "pydefect, finite-size charge corrections, 16 runs: 2 to 5 s each on 4 vCPUs, summing to 39 s.", "Its runs, timed or not, include those on the perfect crystal, and the semilocal search for the defect's structures."]}}